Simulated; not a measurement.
{"material": "amorphous Ge₂₂Sb₂₀Te₃₃Se₂₅", "nominal_atomic_percent": {"Ge": 22.0, "Sb": 20.0, "Se": 25.0, "Te": 33.0}, "how_its_cells_were_made": "A learned potential (a NEP) cooled 6 melts of about 100 atoms (starting temperature 1200 K) at 0.7 K/ps, under 0.3 GPa, and another, PET-MAD, annealed them. VASP, in r²SCAN+rVV10 without spin, then relaxed each glass's atoms and volume at 0 K. The melts were cooled under a load, which was chosen to bring six trial glasses near their measured densities. So fast a quench leaves more disorder than a real glass has, and the composition may really crystallise or unmix.", "cell": "Number 4 of 6. One cell's values scatter about the glass's.", "atoms_in_the_cell": {"Ge": 22, "Sb": 20, "Se": 25, "Te": 33}, "structure": {"method": "A learned potential's quench, last relaxed in r²SCAN+rVV10 by our DFT code.", "cubic_cell_side_angstrom": 14.682, "positions_angstrom": {"Ge": [[12.64, 6.95, 4.59], [13.67, 4.09, 12.59], [2.35, 12.33, 9.33], [4.67, 8.37, 4.13], [10.28, 10.4, 10.02], [3.86, 8.29, 7.48], [8.87, 1.45, 5.14], [8.46, 11.96, 14.44], [2.89, 9.17, 10.86], [3.2, 13.91, 1.89], [7.19, 2.16, 8.51], [10.03, 12.09, 4.56], [8.65, 13.59, 8.04], [0.22, 14.47, 8.05], [2.88, 1.2, 4.68], [6.0, 5.8, 6.4], [10.66, 13.05, 6.76], [10.75, 2.18, 8.12], [0.04, 14.29, 0.05], [9.16, 6.19, 9.67], [1.14, 3.47, 9.44], [6.8, 6.04, 13.06]], "Sb": [[9.6, 6.53, 6.98], [3.34, 2.17, 10.53], [7.16, 4.62, 1.92], [7.19, 9.99, 6.93], [5.32, 2.43, 4.98], [5.12, 1.94, 14.61], [0.84, 9.89, 3.13], [12.58, 2.49, 0.75], [4.56, 12.48, 13.02], [4.55, 9.08, 0.15], [11.96, 11.17, 1.77], [1.43, 7.21, 14.03], [11.07, 7.68, 12.62], [11.28, 3.1, 3.3], [9.3, 3.3, 11.9], [14.07, 10.43, 6.95], [13.65, 3.32, 6.58], [2.88, 5.24, 12.45], [11.76, 14.23, 12.47], [7.77, 10.0, 2.93]], "Se": [[13.09, 12.55, 13.97], [5.02, 4.65, 14.39], [13.77, 9.15, 1.42], [5.2, 4.72, 3.81], [4.24, 11.04, 10.09], [7.36, 11.85, 8.96], [11.19, 0.62, 6.07], [7.6, 11.89, 4.82], [7.22, 8.03, 4.58], [4.14, 10.06, 5.92], [3.66, 6.48, 5.98], [8.74, 3.35, 6.9], [8.87, 4.88, 13.92], [13.62, 0.54, 2.05], [9.53, 0.55, 9.58], [1.48, 12.52, 1.04], [6.58, 10.83, 13.07], [10.68, 9.9, 3.88], [7.51, 4.47, 10.27], [1.9, 8.34, 8.84], [1.23, 4.38, 7.21], [1.55, 11.93, 7.09], [7.19, 0.14, 6.58], [5.25, 13.72, 0.59], [4.37, 7.61, 11.81]], "Te": [[13.88, 11.89, 4.53], [1.69, 0.81, 12.5], [12.4, 6.25, 7.26], [13.6, 6.06, 14.46], [4.91, 3.49, 7.57], [1.19, 3.16, 13.9], [1.15, 9.95, 12.61], [2.83, 7.31, 1.78], [4.95, 10.69, 2.48], [13.77, 4.46, 3.86], [13.76, 1.88, 9.53], [12.35, 12.37, 8.58], [12.56, 9.19, 10.83], [6.09, 7.7, 8.69], [7.27, 0.99, 12.93], [3.02, 0.17, 8.49], [10.16, 13.69, 2.62], [9.73, 5.4, 3.15], [0.32, 0.89, 5.5], [5.64, 14.38, 11.15], [0.44, 7.92, 5.16], [3.77, 13.41, 4.36], [7.14, 1.78, 1.96], [8.59, 8.3, 11.21], [6.95, 7.7, 0.59], [10.06, 9.7, 0.11], [10.35, 1.09, 14.41], [0.38, 5.63, 10.78], [9.98, 9.29, 7.35], [11.32, 5.15, 10.75], [9.52, 12.65, 12.02], [0.45, 12.35, 11.05], [2.64, 1.77, 2.12]]}}, "density": {"method": "The volume that VASP's r²SCAN+rVV10 gave after the learned potential's quench.", "known_error": "It was about 4% under the measured density in 32 chalcogenide glasses and films.", "g_per_cm3": 5.36}, "thermal_conductivity": {"method": "Calculated by the harmonic theory of Allen and Feldman, in r²SCAN+rVV10 without spin, by our plane-wave PAW DFT code. That relaxed the cell's atoms again at its volume, to 0.003 eV/Å, and found its force constants by perturbation theory, at 300 eV and Γ. They were interpolated to 4×4×4 wavevectors, with the long-ranged forces of the Born charges. A mode's diffusivity sums its couplings to the others by the heat flux, and we gave that sum's delta function a Gaussian's standard deviation of 0.33 meV, which is four spacings of the lower half of the modes. The modes have Bose–Einstein statistics, and the structure is frozen at every temperature. Anharmonicity, the long free paths of sound waves, any electrons' heat and a film's interfaces are left out.", "known_error": "It usually reads low, and it failed its check on changes. For about 35 chalcogenide glasses and films at room temperature, it gave a median of about 0.75 of the measured value, and 0.6 to 1.15 for eight in ten. Most bulk selenides read about 0.7, as did Ge₂Sb₂Te₅, the best-measured film, while one laboratory's films and two Te-rich glasses mostly read high. It followed the changes among bulk Ge–Ga–Se glasses, but among like tellurides it did worse than assuming none. Other temperatures are unchecked, and many such glasses soften or crystallise below 600 K.", "at_300_k_w_per_m_k": 0.158, "along_x_y_and_z_at_300_k_w_per_m_k": [0.15, 0.162, 0.162], "by_temperature_w_per_m_k": {"100 K": 0.146, "150 K": 0.153, "200 K": 0.156, "250 K": 0.157, "300 K": 0.158, "400 K": 0.159, "500 K": 0.159, "600 K": 0.159}}, "dielectric_response": {"method": "Perturbation theory in r²SCAN+rVV10 by our DFT code, on one shifted k-point, with the ions' part from the harmonic modes at Γ. One soft mode can dominate that part in a cell.", "known_error": "These weren't checked against measurements, and defect levels in a quenched cell's gap can inflate them. In 99 chalcogenide cells the electronic constant was a median 6% above that of a method in VASP, and the static one 9%. In this cell, the program warned that the k-points may be too few for this response.", "electronic_dielectric_constant": 14.9, "static_dielectric_constant": 32.7, "mean_born_charges_e": {"Ge": 2.26, "Sb": 3.08, "Se": -2.35, "Te": -1.59}}, "run_times": ["r²SCAN+rVV10 relaxation, perturbation theory with a field and Allen–Feldman sums in our DFT code (100 atoms): 1,378 s on 16 vCPUs (AMD EPYC)."]}